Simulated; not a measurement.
{"formula": "ScHf2Ni4Ge2Si2", "space_group": "Immm", "property": "orbital make-up of the electronic states", "method": {"name": "r²SCAN, with Löwdin's projections of the states", "program": "our DFT code", "known_error": "In our tests on 61 crystals, our DFT code and VASP agreed within 0.05 eV on a centre and 1 point on a share nine times in ten, but another choice of orbitals often changes a share by 10 to 60% of itself, and typically moves a centre by 0.1 eV, or by 0.3 for an early metal's d and 0.7 for a metal's p."}, "notes": ["Our DFT code projects the states on free atoms' orbitals, made orthogonal by Löwdin's method, and our own script averages over energy, so counts and shares are approximate.", "A shell's centre is the mean energy of the middle 80% of its filled states, over all its element's atoms, and its marks are the means around their 10% and 90% points. Its count includes its share of the bonds, so a formally empty shell has one too.", "Energies are from the Fermi level, and states are counted down to −12 eV, or −17 for Sc 3d, Hf 5d, Ge 4s, Ge 4p and Si 3p. A shell may have gaps between its marks, so its centre is a mean and needn't be a level. Weight in a distant band can pull a mark far out, and the centre too.", "Densities of states are of both spins, and are converged to about 5%, except beside narrow peaks and in dips. Those at the Fermi level are averaged over about 0.1 eV, so beside a steep edge they take in its tail.", "The rest of the states lies in shells that aren't named, such as most elements' outer s, or in no orbital, as between the atoms. Most metals' empty p shells aren't projected on, so their neighbours' counts and shares take in part of that weight.", "The d shell of Sc is wide enough to take in part of the neighbours' states, so its weight in the filled states and at the Fermi level can be too high.", "These states are calculated without spin–orbit coupling, which would split Hf 5d."], "values": {"filled_shells": {"Sc 3d": {"electrons_per_atom": 2.0, "centre_eV": -2.23, "lower_mark_eV": -6.6, "upper_mark_eV": -0.3}, "Hf 5d": {"electrons_per_atom": 3.1, "centre_eV": -3.18, "lower_mark_eV": -7.9, "upper_mark_eV": -0.8}, "Ni 3d": {"electrons_per_atom": 8.9, "centre_eV": -2.44, "lower_mark_eV": -4.1, "upper_mark_eV": -1.1}, "Ge 4s": {"electrons_per_atom": 1.3, "centre_eV": -9.32, "lower_mark_eV": -11.4, "upper_mark_eV": -5.1}, "Ge 4p": {"electrons_per_atom": 3.1, "centre_eV": -3.45, "lower_mark_eV": -6.6, "upper_mark_eV": -1.1}, "Si 3p": {"electrons_per_atom": 3.2, "centre_eV": -4.03, "lower_mark_eV": -6.3, "upper_mark_eV": -1.1}}, "states_at_the_fermi_level_per_eV_per_atom": 0.57, "mean_states_per_eV_per_atom_in_ranges_from_the_fermi_level": {"−1.5 to 0 eV": 0.66, "−0.3 to 0 eV": 0.45, "0 to 0.3 eV": 0.36, "0 to 1.5 eV": 0.41}, "shares_at_the_fermi_level_percent": {"Ni 3d": 48, "Hf 5d": 16, "Sc 3d": 14, "Si 3p": 12, "Ge 4p": 6, "the rest": 4}, "states_at_the_fermi_level_per_eV_per_atom_of_its_element": {"Sc 3d": 0.9, "Hf 5d": 0.48, "Ni 3d": 0.75, "Ge 4s": 0.013, "Ge 4p": 0.18, "Si 3p": 0.36}}, "structure": {"cell": {"a": 3.841, "b": 6.419, "c": 12.785}, "sites": [["Sc", "2a", 0, 0, 0], ["Hf", "4j", 0.5, 0, 0.3714], ["Ni", "8l", 0, 0.3005, 0.3184], ["Ge", "4h", 0, 0.2005, 0.5], ["Si", "4i", 0, 0, 0.2147]], "relaxed_in": "r²SCAN", "starting_structure": "a calculated one from the Open Quantum Materials Database"}, "ground_state": {"method": "r²SCAN", "program": "our DFT code", "energy_above_hull_meV_per_atom": 0, "magnetic_order": "none"}, "notes_on_the_results": {"notes": ["Within 1.5 eV of the Fermi level the density of states, per eV and atom and averaged over about 0.1 eV, is highest (1.50) at −1.45 eV. Within 1.5 eV of the Fermi level it is lowest (0.27) at +0.70 eV."]}, "run_times": {"this_property": ["Our DFT code, r²SCAN single point with density of states (11 atoms, 10×10×10 k-mesh, 18×18×18 k-mesh for the density of states): 85 s on 16 vCPUs (AMD EPYC)."]}}